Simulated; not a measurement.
{"formula": "NbCoAl", "space_group": "Amm2", "property": "relaxed structure and formation energy", "method": {"name": "r²SCAN", "program": "dft", "known_error": "On magnetic metals in our tests, it missed measured formation enthalpies by 0.08 eV per atom and volumes by 2% on average. Its competing phases and elements may have used any of our builds. Put on one zero, their energies agreed within 0.13 meV per atom in nine of ten, but about one magnetic run in fifty ended in another state."}, "notes": ["A learned potential took the relaxation's first steps, and DFT finished it. No distortion of lower symmetry was looked for, except any that an order of spins or orbitals brings, so the crystal may be unstable against one.", "The hull is built from a list of measured and predicted phases of these elements, in the same method. Most of those were relaxed by a learned potential and then loosely by DFT, which in a few left the potential's cell as it was.", "In our tests the cohesive energies of 22 transition metals missed by 0.4 eV per atom on average, and a compound carries its elements' errors in proportion.", "The states at the Fermi level are averaged over about 0.1 eV.", "A label such as Nb1 counts that element's sites, in the structure's order.", "The formation energy is relative to bcc Nb, ferromagnetic fcc Co (lower in r²SCAN than its usual form) and fcc Al.", "Our list of phases has no other structure of this formula, so none was compared.", "The relaxed crystal is itself among the listed phases, one from the Materials Project.", "r²SCAN puts the magnetic metals Cr, Fe and Co too low in energy beside many of their compounds, so one that has been made can seem unstable, most of all where that element is among its competing phases. In our tests, the formation energies of CoSb, Co₂P, Zr₂Co, HfCo₂, FeGe, FeSi and Cr₃Si lay about 0.1 to 0.2 eV per atom above measured ones, but those of Pt's alloys with Cr or Fe (CrPt₃, FePt, FePt₃ and Fe₃Pt) lay about as far below.", "r²SCAN can give a metal moments that are too large, or that the real one lacks, and can choose the wrong order."], "caution": "Some of these results are doubtful; see the notes after them.", "values": {"formation_energy_eV_per_atom": -0.334, "energy_above_hull_meV_per_atom": 112, "cohesive_energy_eV_per_atom": 5.25, "band_gap_eV": 0.0, "states_at_fermi_level_per_eV_per_atom": 0.78, "unenhanced_sommerfeld_coefficient_mJ_per_K2_per_mol_of_atoms": 1.84, "density_g_per_cm3": 7.05, "volume_Å3_per_atom": 14.05, "magnetic_order": "antiferromagnetic", "kind_of_order_is_decided_in_this_method": true, "net_moment_μB_per_formula_unit": 0.0, "dimensions_of_bonding": 3, "is_polar": true, "nearest_neighbours_Å": {"Co–Co": 2.38, "Co–Al": 2.4, "Nb–Co": 2.73, "Nb–Nb": 2.8}, "neighbours": {"Nb1": "4 Nb (1 at 2.80, 1 at 2.94 and 2 at 3.05 Å), 5 Al (1 at 2.81, 2 at 2.92 and 2 at 2.95 Å) and 7 Co at 2.81 to 2.96 Å", "Nb2": "5 Co (3 at 2.73 and 2 at 2.99 Å), 7 Al at 2.88 to 2.97 Å and 4 Nb (1 at 2.94, 2 at 3.05 and 1 at 3.24 Å)", "Co1": "4 Co (2 at 2.38 and 2 at 2.53 Å), 2 Al at 2.43 Å and 6 Nb (2 at 2.73 and 4 at 2.88 Å) [icosahedron]", "Co2": "6 Al (2 at 2.40, 2 at 2.45 and 2 at 2.51 Å) and 6 Nb (2 at 2.96 and 4 at 2.99 Å) [icosahedron]", "Co3": "4 Co at 2.38 to 2.60 Å, 2 Al at 2.40 Å and 6 Nb (2 at 2.73, 2 at 2.81 and 2 at 2.84 Å) [icosahedron]", "Al1": "4 Co (2 at 2.40, 1 at 2.43 and 1 at 2.45 Å), 2 Al at 2.59 Å and 6 Nb at 2.81 to 2.95 Å [icosahedron]", "Al2": "2 Co at 2.40 and 2.51 Å, 4 Al (1 at 2.44, 1 at 2.58 and 2 at 2.59 Å) and 6 Nb (2 at 2.91, 2 at 2.92 and 2 at 2.97 Å) [icosahedron]"}, "lowest_mixture_of_other_formulas": [{"formula": "Co2NbAl", "space_group": "Fm-3m", "share_of_atoms": 0.571, "formation_energy_eV_per_atom": -0.458, "structure_is_from": "the Materials Project"}, {"formula": "Nb2CoAl3", "space_group": "P6_3/mmc", "share_of_atoms": 0.286, "formation_energy_eV_per_atom": -0.472, "structure_is_by_analogy": true}, {"formula": "Nb2Al", "space_group": "P4_2/mnm", "share_of_atoms": 0.143, "formation_energy_eV_per_atom": -0.349, "structure_is_from": "the Materials Project"}], "energy_above_that_mixture_meV_per_atom": 112}, "structure": {"cell": {"a": 7.958, "b": 5.025, "c": 8.43}, "sites": [["Nb", "4c", 0.1759, 0, 0], ["Nb", "4c", 0.2962, 0, 0.3296], ["Co", "2a", 0, 0, 0.4936], ["Co", "2b", 0.5, 0, 0.8268], ["Co", "4d", 0, 0.2412, 0.2509], ["Al", "4c", 0.2392, 0, 0.6723], ["Al", "4e", 0.5, 0.2431, 0.0717]], "relaxed_in": "r²SCAN", "before_relaxation": {"source": "a calculated one from the Materials Project", "space_group": "Amm2", "cell": {"a": 7.974, "b": 5.021, "c": 8.471}, "sites": [["Nb", "4c", 0.175, 0, 0], ["Nb", "4c", 0.2948, 0, 0.3306], ["Co", "2a", 0, 0, 0.4927], ["Co", "2b", 0.5, 0, 0.8271], ["Co", "4d", 0, 0.2395, 0.2485], ["Al", "4c", 0.2383, 0, 0.6722], ["Al", "4e", 0.5, 0.2435, 0.0727]]}}, "notes_on_the_results": {"notes": ["In its magnetic order, a distortion strains the crystal by up to 0.4% and shifts atoms by up to 0.02 Å, which is averaged out in the structure that is given."]}, "run_times": {"relaxation_and_ground_state": ["The learned potential PET-OMat, first guess at the structure, which DFT may not use (12 atoms): 8 s on 4 vCPUs (AMD EPYC).", "r²SCAN single point (12 atoms, 75 k-points, spin-polarised): 3 s on one H100 GPU.", "r²SCAN single point (12 atoms, 600 k-points, spin-polarised): 22 s on 16 vCPUs (AMD EPYC).", "r²SCAN relaxation (12 atoms, 256 k-points, spin-polarised, 5 steps): 50 s on 16 vCPUs (Intel Xeon).", "r²SCAN single point (12 atoms, 288 k-points, light settings): 18 s on 4 vCPUs (AMD EPYC).", "r²SCAN single point, 13 runs (spin-polarised): from 13 s (12 atoms, 288 k-points, light settings) to 1.9 min (24 atoms, 192 k-points, light settings) on 16 vCPUs (AMD EPYC), summing to 10 min.", "r²SCAN single point (24 atoms, 144 k-points, spin-polarised, light settings): 3.3 min on 16 vCPUs (AMD EPYC).", "r²SCAN single point (12 atoms, 75 k-points, spin-polarised): 4.9 min on 4 vCPUs (AMD EPYC).", "r²SCAN relaxation, 2 runs (spin-polarised): 51 s (12 atoms, 256 k-points, 6 steps) and 76 s (24 atoms, 128 k-points, 7 steps) on 16 vCPUs (AMD EPYC).", "r²SCAN single point with band energies (24 atoms, 280 k-points, bands at 203 k-points, spin-polarised): 2.6 min on 16 vCPUs (AMD EPYC).", "Together these used 5.5 vCPU-hours and 3 s of an H100."]}}